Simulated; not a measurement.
{"formula": "MgZr2Ru5Si2", "space_group": "P4/mbm", "property": "relaxed structure and formation energy", "method": {"name": "r²SCAN", "program": "dft", "known_error": "On alloys and other crystals with few anions or none in our tests, it missed measured formation enthalpies by 0.05 eV per atom and volumes by 1.5% on average. Its competing phases and elements may have used any of our builds. Put on one zero, their energies agreed within 0.13 meV per atom in nine of ten, but about one magnetic run in fifty ended in another state."}, "notes": ["A learned potential took the relaxation's first steps, and DFT finished it. No distortion of lower symmetry was looked for, except any that an order of spins or orbitals brings, so the crystal may be unstable against one.", "The hull is built from a list of measured and predicted phases of these elements, in the same method. Most of those were relaxed by a learned potential and then loosely by DFT, which in a few left the potential's cell as it was.", "In our tests the cohesive energies of 22 transition metals missed by 0.4 eV per atom on average, and a compound carries its elements' errors in proportion.", "The states at the Fermi level are averaged over about 0.1 eV.", "A label such as Ru1 counts that element's sites, in the structure's order.", "Our list of phases has no other structure of this formula, so none was compared."], "values": {"formation_energy_eV_per_atom": -0.63, "energy_above_hull_meV_per_atom": 34, "cohesive_energy_eV_per_atom": 6.02, "band_gap_eV": 0.0, "states_at_fermi_level_per_eV_per_atom": 0.47, "unenhanced_sommerfeld_coefficient_mJ_per_K2_per_mol_of_atoms": 1.11, "density_g_per_cm3": 8.34, "volume_Å3_per_atom": 15.3, "magnetic_order": "none", "dimensions_of_bonding": 3, "is_polar": false, "nearest_neighbours_Å": {"Ru–Si": 2.32, "Mg–Ru": 2.7, "Zr–Si": 2.73}, "neighbours": {"Mg": "8 Ru at 2.70 Å [cube]", "Zr": "3 Si (1 at 2.73 and 2 at 2.96 Å), 10 Ru (2 at 2.88, 4 at 3.01 and 4 at 3.06 Å) and 2 Zr at 3.24 Å", "Ru1": "4 Si at 2.39 Å, 4 Zr at 2.88 Å and 4 Ru at 2.88 Å", "Ru2": "2 Si at 2.32 Å (88° apart), 2 Mg at 2.70 Å, 4 Ru (1 at 2.88, 1 at 3.03 and 2 at 3.05 Å) and 4 Zr (2 at 3.01 and 2 at 3.06 Å)", "Si": "6 Ru (4 at 2.32 and 2 at 2.39 Å) and 3 Zr (1 at 2.73 and 2 at 2.96 Å)"}, "shortest_distances_of_other_pairs_Å": {"Mg–Mg": 3.24, "Si–Si": 3.24, "Mg–Zr": 3.6, "Mg–Si": 3.82}, "lowest_mixture_of_other_formulas": [{"formula": "Zr3Ru5Si2", "space_group": "P4/mbm", "share_of_atoms": 0.467, "formation_energy_eV_per_atom": -0.8, "structure_is_from": "Alexandria"}, {"formula": "ZrRu4Si2", "space_group": "Pnma", "share_of_atoms": 0.327, "formation_energy_eV_per_atom": -0.696, "structure_is_by_analogy": true}, {"formula": "Mg3Ru2", "space_group": "P4_132", "share_of_atoms": 0.167, "formation_energy_eV_per_atom": -0.138, "structure_is_from": "the Materials Project"}, {"formula": "ZrRuSi", "space_group": "Ima2", "share_of_atoms": 0.04, "formation_energy_eV_per_atom": -0.999, "structure_is_by_analogy": true}], "energy_above_that_mixture_meV_per_atom": 34}, "structure": {"cell": {"a": 9.721, "c": 3.239}, "sites": [["Mg", "2a", 0, 0, 0], ["Zr", "4g", 0.1733, 0.6733, 0], ["Ru", "2c", 0, 0.5, 0.5], ["Ru", "8j", 0.0681, 0.2112, 0.5], ["Si", "4g", 0.372, 0.872, 0]], "relaxed_in": "r²SCAN", "before_relaxation": {"source": "a calculated one from the Alexandria database", "space_group": "P4/mbm", "cell": {"a": 9.747, "c": 3.286}, "sites": [["Mg", "2a", 0, 0, 0], ["Zr", "4g", 0.1731, 0.6731, 0], ["Ru", "2c", 0, 0.5, 0.5], ["Ru", "8j", 0.0678, 0.2107, 0.5], ["Si", "4g", 0.3725, 0.8725, 0]]}}, "notes_on_the_results": {"notes": ["The formation energy is relative to hcp Mg, ω-Zr (lower in r²SCAN than its usual form), hcp Ru and diamond Si.", "The ZrRuSi in the mixture lies 10 meV per atom below a measured form, which is in space group P-62m (COD 1527597).", "No lower state came from starting with parallel or opposed spins."]}, "run_times": {"relaxation_and_ground_state": ["The learned potential PET-MAD, first guess at the structure, which DFT may not use (20 atoms): 15 s on 4 vCPUs (AMD EPYC).", "r²SCAN single point, 6 runs (20 atoms): from 17 s (108 k-points, light settings) to 52 s (32 k-points, spin-polarised) on 4 vCPUs (Intel Xeon), summing to 3.7 min.", "r²SCAN single point, 6 runs: from 15 s (20 atoms, 288 k-points) to 41 s (40 atoms, 54 k-points, spin-polarised, light settings) on 16 vCPUs (Intel Xeon), summing to 2.5 min.", "r²SCAN relaxation, 2 runs (20 atoms, 5 steps): 17 s (126 k-points) and 44 s (288 k-points) on 16 vCPUs (Intel Xeon).", "r²SCAN single point with band energies (20 atoms, 144 k-points, bands at 102 k-points): 27 s on 16 vCPUs (Intel Xeon).", "Together these used 79 vCPU-minutes."]}}